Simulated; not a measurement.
{"material": "amorphous Al₀.₇Si₀.₃O₀.₃₇N₀.₈₆ on 4H-SiC", "family": "amorphous insulators on GaN and silicon carbide", "design": {"channel": "4H-SiC", "host": "Al", "guest": "Si", "share": 0.3, "nitrogen": 0.7}, "what": "one periodic stack of amorphous Al₀.₇Si₀.₃O₀.₃₇N₀.₈₆ and 4H-SiC(0001), with two interfaces", "formula": "Al42C120H24N58O24Si138", "method": "Quenched from the melt with the learned potential PET-MAD, and partly relaxed in r²SCAN with the channel's inner planes held. The barriers use this stack's line-up, HSE06 edges for the channel, and dielectric-dependent PBE0 edges for the vibrating glass. The channel is two mirrored halves, whose backs are capped with hydrogen and face each other across a gap.", "check_against_measurements": {"summary": "Barriers for holes were compared with 18 photoemission values from three groups, mostly of simple oxides on GaN. A change of insulator within one group's values was 0.63 eV off, against 1.03 eV for predicting no change, but among the metal oxides alone it was hardly better than predicting no change. Barriers for electrons failed the same check (1.6 eV off, no better than no change), and oxynitrides, the interface's own dipole and the other properties are unchecked.", "properties": {"barrier for holes": {"bar": "missed, with an error in a change of 0.63 eV, where 0.5 was allowed and predicting no change gives 1.03", "least_change_taken_as_resolved": "0.65 eV"}}, "failed": {"barrier for electrons": "an error in a change of 1.63 eV, against a bar of 0.50 and 1.60 for predicting no change"}}, "known_limit": "Against 12 measured cases on GaN and SiC, ten of this method's conduction edges were within about 0.8 eV, as often high as low. MgO's was about 3 eV too low, and that of an oxide of Al and Ti 1.5 eV too high. So a change in the barrier for electrons between insulators was no better than predicting none.", "caveats": ["By our own rule, a cell is partly crystallised if its cations' strongest Bragg peak is over half a perfect crystal's. Glassy ones have 0.15 to 0.4 of it, and some lie between.", "The hybrid's gaps of these glasses can miss those of real films by about 2 eV either way. Silica's is 9.9 eV against a measured 8.9 (Afanas'ev and Stesmans, 2000), and MgO's barriers on GaN are 2.3 eV for holes and 0.1 for electrons, against a measured 1.2 and 2.8 (Supardan and colleagues, 2019)."], "quench_ps": 13.8, "partly_crystallised": false, "strongest_bragg_peak_of_the_cations": 0.172, "barriers_ev": {"electrons": 1.475, "holes": 0.196}, "r2scan_gap_at_one_k_point_ev": 1.895, "largest_force_left_ev_angstrom": 0.058, "structure_from_learned_potential": {"lattice_angstrom": [[9.228, 5.328, 0.0], [-9.228, 5.328, 0.0], [0.0, 0.0, 46.826]], "sites_fractional": [["Si", 0.0029, 0.5035, 0.5858], ["Si", 0.1624, 0.8352, 0.5834], ["Si", 0.9945, 0.0038, 0.5864], ["Si", 0.1653, 0.329, 0.5837], ["Si", 0.3292, 0.6649, 0.5858], ["Si", 0.3261, 0.1619, 0.5858], ["Si", 0.4973, 0.5019, 0.5855], ["Si", 0.667, 0.8421, 0.5873], ["Si", 0.4961, 0.9986, 0.5855], ["Si", 0.6662, 0.336, 0.5842], ["Si", 0.8266, 0.6647, 0.5849], ["Si", 0.8338, 0.1758, 0.585], ["C", 0.1651, 0.6683, 0.5716], ["C", 0.3322, 0.0002, 0.5714], ["C", 0.1626, 0.1624, 0.5709], ["C", 0.3317, 0.5005, 0.5718], ["C", 0.4978, 0.8332, 0.5729], ["C", 0.4972, 0.3329, 0.5728], ["C", 0.6643, 0.6709, 0.5724], ["C", 0.8315, 0.0058, 0.5723], ["C", 0.6626, 0.1678, 0.5722], ["C", 0.8339, 0.5022, 0.5721], ["C", 0.9931, 0.8342, 0.5728], ["C", 0.001, 0.3379, 0.5713], ["Si", 0.1664, 0.6663, 0.5313], ["Si", 0.3335, 0.0003, 0.5312], ["Si", 0.1655, 0.1653, 0.5312], ["Si", 0.3333, 0.5005, 0.5315], ["Si", 0.4998, 0.833, 0.5319], ["Si", 0.4993, 0.3329, 0.5317], ["Si", 0.6662, 0.668, 0.5318], ["Si", 0.8333, 0.0011, 0.5318], ["Si", 0.6656, 0.1666, 0.5314], ["Si", 0.8338, 0.5006, 0.5313], ["Si", 0.9983, 0.8338, 0.5316], ["Si", 0.0003, 0.3343, 0.5313], ["C", 0.1667, 0.5, 0.5181], ["C", 0.3333, 0.8333, 0.5181], ["C", 0.1667, 1.0, 0.5181], ["C", 0.3333, 0.3333, 0.5181], ["C", 0.5, 0.6667, 0.5181], ["C", 0.5, 0.1667, 0.5181], ["C", 0.6667, 0.5, 0.5181], ["C", 0.8333, 0.8333, 0.5181], ["C", 0.6667, 1.0, 0.5181], ["C", 0.8333, 0.3333, 0.5181], ["C", 0.0, 0.6667, 0.5181], ["C", 0.0, 0.1667, 0.5181], ["Si", 0.1667, 0.5, 0.4777], ["Si", 0.3333, 0.8333, 0.4777], ["Si", 0.1667, 1.0, 0.4777], ["Si", 0.3333, 0.3333, 0.4777], ["Si", 0.5, 0.6667, 0.4777], ["Si", 0.5, 0.1667, 0.4777], ["Si", 0.6667, 0.5, 0.4777], ["Si", 0.8333, 0.8333, 0.4777], ["Si", 0.6667, 1.0, 0.4777], ["Si", 0.8333, 0.3333, 0.4777], ["Si", 0.0, 0.6667, 0.4777], ["Si", 0.0, 0.1667, 0.4777], ["C", 0.1667, 0.6667, 0.4642], ["C", 0.3333, 0.0, 0.4642], ["C", 0.1667, 0.1667, 0.4642], ["C", 0.3333, 0.5, 0.4642], ["C", 0.5, 0.8333, 0.4642], ["C", 0.5, 0.3333, 0.4642], ["C", 0.6667, 0.6667, 0.4642], ["C", 0.8333, 0.0, 0.4642], ["C", 0.6667, 0.1667, 0.4642], ["C", 0.8333, 0.5, 0.4642], ["C", 0.0, 0.8333, 0.4642], ["C", 0.0, 0.3333, 0.4642], ["Si", 0.1667, 0.6667, 0.4239], ["Si", 0.3333, 0.0, 0.4239], ["Si", 0.1667, 0.1667, 0.4239], ["Si", 0.3333, 0.5, 0.4239], ["Si", 0.5, 0.8333, 0.4239], ["Si", 0.5, 0.3333, 0.4239], ["Si", 0.6667, 0.6667, 0.4239], ["Si", 0.8333, 0.0, 0.4239], ["Si", 0.6667, 0.1667, 0.4239], ["Si", 0.8333, 0.5, 0.4239], ["Si", 0.0, 0.8333, 0.4239], ["Si", 0.0, 0.3333, 0.4239], ["C", 1.0, 0.5, 0.4106], ["C", 0.1667, 0.8333, 0.4106], ["C", 0.0, 0.0, 0.4106], ["C", 0.1667, 0.3333, 0.4106], ["C", 0.3333, 0.6667, 0.4106], ["C", 0.3333, 0.1667, 0.4106], ["C", 0.5, 0.5, 0.4106], ["C", 0.6667, 0.8333, 0.4106], ["C", 0.5, 1.0, 0.4106], ["C", 0.6667, 0.3333, 0.4106], ["C", 0.8333, 0.6667, 0.4106], ["C", 0.8333, 0.1667, 0.4106], ["Si", 1.0, 0.5, 0.3702], ["Si", 0.1667, 0.8333, 0.3702], ["Si", 0.0, 0.0, 0.3702], ["Si", 0.1667, 0.3333, 0.3702], ["Si", 0.3333, 0.6667, 0.3702], ["Si", 0.3333, 0.1667, 0.3702], ["Si", 0.5, 0.5, 0.3702], ["Si", 0.6667, 0.8333, 0.3702], ["Si", 0.5, 1.0, 0.3702], ["Si", 0.6667, 0.3333, 0.3702], ["Si", 0.8333, 0.6667, 0.3702], ["Si", 0.8333, 0.1667, 0.3702], ["C", 0.1667, 0.6667, 0.3567], ["C", 0.3333, 0.0, 0.3567], ["C", 0.1667, 0.1667, 0.3567], ["C", 0.3333, 0.5, 0.3567], ["C", 0.5, 0.8333, 0.3567], ["C", 0.5, 0.3333, 0.3567], ["C", 0.6667, 0.6667, 0.3567], ["C", 0.8333, 0.0, 0.3567], ["C", 0.6667, 0.1667, 0.3567], ["C", 0.8333, 0.5, 0.3567], ["C", 0.0, 0.8333, 0.3567], ["C", 0.0, 0.3333, 0.3567], ["H", 0.1667, 0.6667, 0.3338], ["H", 0.3333, 0.0, 0.3338], ["H", 0.1667, 0.1667, 0.3338], ["H", 0.3333, 0.5, 0.3338], ["H", 0.5, 0.8333, 0.3338], ["H", 0.5, 0.3333, 0.3338], ["H", 0.6667, 0.6667, 0.3338], ["H", 0.8333, 0.0, 0.3338], ["H", 0.6667, 0.1667, 0.3338], ["H", 0.8333, 0.5, 0.3338], ["H", 0.0, 0.8333, 0.3338], ["H", 0.0, 0.3333, 0.3338], ["Si", 0.0033, 0.504, 0.9987], ["Si", 0.1722, 0.8376, 0.0016], ["Si", 0.0096, 0.0122, 0.9993], ["Si", 0.1712, 0.3409, 0.0018], ["Si", 0.3399, 0.6698, 0.9994], ["Si", 0.3305, 0.1654, 0.9998], ["Si", 0.5059, 0.5026, 0.998], ["Si", 0.6748, 0.8373, 0.998], ["Si", 0.5021, 0.001, 0.0016], ["Si", 0.6714, 0.3417, 0.9994], ["Si", 0.8446, 0.6742, 0.001], ["Si", 0.8375, 0.1723, 0.9979], ["C", 0.1708, 0.6683, 0.0131], ["C", 0.3374, 0.0036, 0.0144], ["C", 0.1704, 0.1732, 0.0142], ["C", 0.3409, 0.5045, 0.0131], ["C", 0.507, 0.8356, 0.0133], ["C", 0.5007, 0.3347, 0.0123], ["C", 0.6718, 0.67, 0.0123], ["C", 0.8381, 0.0054, 0.0117], ["C", 0.6707, 0.1716, 0.0121], ["C", 0.8386, 0.5044, 0.0137], ["C", 0.007, 0.8432, 0.0139], ["C", 0.0007, 0.3366, 0.0132], ["Si", 0.1671, 0.6664, 0.0536], ["Si", 0.3341, 0.0007, 0.0542], ["Si", 0.167, 0.1673, 0.0541], ["Si", 0.3353, 0.501, 0.0536], ["Si", 0.5014, 0.8332, 0.0537], ["Si", 0.4999, 0.3337, 0.0532], ["Si", 0.6669, 0.6672, 0.0532], ["Si", 0.834, 0.0009, 0.0531], ["Si", 0.6679, 0.1679, 0.0533], ["Si", 0.8344, 0.5006, 0.0538], ["Si", 0.001, 0.8353, 0.054], ["Si", 0.9992, 0.3337, 0.0536], ["C", 0.1667, 0.5, 0.0671], ["C", 0.3333, 0.8333, 0.0671], ["C", 0.1667, 1.0, 0.0671], ["C", 0.3333, 0.3333, 0.0671], ["C", 0.5, 0.6667, 0.0671], ["C", 0.5, 0.1667, 0.0671], ["C", 0.6667, 0.5, 0.0671], ["C", 0.8333, 0.8333, 0.0671], ["C", 0.6667, 1.0, 0.0671], ["C", 0.8333, 0.3333, 0.0671], ["C", 0.0, 0.6667, 0.0671], ["C", 0.0, 0.1667, 0.0671], ["Si", 0.1667, 0.5, 0.1075], ["Si", 0.3333, 0.8333, 0.1075], ["Si", 0.1667, 1.0, 0.1075], ["Si", 0.3333, 0.3333, 0.1075], ["Si", 0.5, 0.6667, 0.1075], ["Si", 0.5, 0.1667, 0.1075], ["Si", 0.6667, 0.5, 0.1075], ["Si", 0.8333, 0.8333, 0.1075], ["Si", 0.6667, 1.0, 0.1075], ["Si", 0.8333, 0.3333, 0.1075], ["Si", 0.0, 0.6667, 0.1075], ["Si", 0.0, 0.1667, 0.1075], ["C", 0.1667, 0.6667, 0.121], ["C", 0.3333, 0.0, 0.121], ["C", 0.1667, 0.1667, 0.121], ["C", 0.3333, 0.5, 0.121], ["C", 0.5, 0.8333, 0.121], ["C", 0.5, 0.3333, 0.121], ["C", 0.6667, 0.6667, 0.121], ["C", 0.8333, 0.0, 0.121], ["C", 0.6667, 0.1667, 0.121], ["C", 0.8333, 0.5, 0.121], ["C", 0.0, 0.8333, 0.121], ["C", 0.0, 0.3333, 0.121], ["Si", 0.1667, 0.6667, 0.1613], ["Si", 0.3333, 0.0, 0.1613], ["Si", 0.1667, 0.1667, 0.1613], ["Si", 0.3333, 0.5, 0.1613], ["Si", 0.5, 0.8333, 0.1613], ["Si", 0.5, 0.3333, 0.1613], ["Si", 0.6667, 0.6667, 0.1613], ["Si", 0.8333, 0.0, 0.1613], ["Si", 0.6667, 0.1667, 0.1613], ["Si", 0.8333, 0.5, 0.1613], ["Si", 0.0, 0.8333, 0.1613], ["Si", 0.0, 0.3333, 0.1613], ["C", 1.0, 0.5, 0.1746], ["C", 0.1667, 0.8333, 0.1746], ["C", 0.0, 0.0, 0.1746], ["C", 0.1667, 0.3333, 0.1746], ["C", 0.3333, 0.6667, 0.1746], ["C", 0.3333, 0.1667, 0.1746], ["C", 0.5, 0.5, 0.1746], ["C", 0.6667, 0.8333, 0.1746], ["C", 0.5, 1.0, 0.1746], ["C", 0.6667, 0.3333, 0.1746], ["C", 0.8333, 0.6667, 0.1746], ["C", 0.8333, 0.1667, 0.1746], ["Si", 1.0, 0.5, 0.2151], ["Si", 0.1667, 0.8333, 0.2151], ["Si", 0.0, 0.0, 0.2151], ["Si", 0.1667, 0.3333, 0.2151], ["Si", 0.3333, 0.6667, 0.2151], ["Si", 0.3333, 0.1667, 0.2151], ["Si", 0.5, 0.5, 0.2151], ["Si", 0.6667, 0.8333, 0.2151], ["Si", 0.5, 1.0, 0.2151], ["Si", 0.6667, 0.3333, 0.2151], ["Si", 0.8333, 0.6667, 0.2151], ["Si", 0.8333, 0.1667, 0.2151], ["C", 0.1667, 0.6667, 0.2286], ["C", 0.3333, 0.0, 0.2286], ["C", 0.1667, 0.1667, 0.2286], ["C", 0.3333, 0.5, 0.2286], ["C", 0.5, 0.8333, 0.2286], ["C", 0.5, 0.3333, 0.2286], ["C", 0.6667, 0.6667, 0.2286], ["C", 0.8333, 0.0, 0.2286], ["C", 0.6667, 0.1667, 0.2286], ["C", 0.8333, 0.5, 0.2286], ["C", 0.0, 0.8333, 0.2286], ["C", 0.0, 0.3333, 0.2286], ["H", 0.1667, 0.6667, 0.2514], ["H", 0.3333, 0.0, 0.2514], ["H", 0.1667, 0.1667, 0.2514], ["H", 0.3333, 0.5, 0.2514], ["H", 0.5, 0.8333, 0.2514], ["H", 0.5, 0.3333, 0.2514], ["H", 0.6667, 0.6667, 0.2514], ["H", 0.8333, 0.0, 0.2514], ["H", 0.6667, 0.1667, 0.2514], ["H", 0.8333, 0.5, 0.2514], ["H", 0.0, 0.8333, 0.2514], ["H", 0.0, 0.3333, 0.2514], ["Al", 0.7101, 0.5437, 0.9467], ["N", 0.0031, 0.8368, 0.801], ["O", 0.1629, 0.3505, 0.967], ["N", 0.3443, 0.3712, 0.7095], ["Si", 0.9488, 0.699, 0.778], ["Al", 0.1677, 0.6992, 0.6385], ["N", 0.0232, 0.8583, 0.9211], ["N", 0.0949, 0.6405, 0.8274], ["Al", 0.1434, 0.5901, 0.7871], ["N", 0.8028, 0.3667, 0.9071], ["Al", 0.0311, 0.024, 0.7923], ["O", 0.9858, 0.2987, 0.8619], ["Al", 0.4791, 0.3023, 0.9494], ["N", 0.3286, 0.6517, 0.8036], ["O", 0.5452, 0.3779, 0.6697], ["N", 0.9084, 0.7114, 0.853], ["Si", 0.5723, 0.1846, 0.7499], ["N", 0.1681, 0.8846, 0.7147], ["O", 0.0023, 0.4166, 0.7725], ["N", 0.1802, 0.8446, 0.9651], ["Al", 0.812, 0.8177, 0.8359], ["Si", 0.1799, 0.9894, 0.9457], ["Al", 0.7524, 0.0483, 0.778], ["Al", 0.6586, 0.0027, 0.9466], ["Si", 0.3723, 0.2634, 0.6852], ["O", 0.3821, 0.6248, 0.7292], ["Si", 0.2695, 0.6547, 0.8373], ["N", 0.1956, 0.679, 0.9192], ["N", 0.741, 0.606, 0.9085], ["N", 0.8018, 0.3307, 0.6715], ["N", 0.6733, 0.3585, 0.9622], ["O", 0.8727, 0.7313, 0.7491], ["N", 0.831, 0.2004, 0.6211], ["N", 0.5983, 0.299, 0.7795], ["N", 0.6797, 0.8646, 0.6246], ["Al", 0.836, 0.0979, 0.7214], ["N", 0.705, 0.0901, 0.8608], ["O", 0.6945, 0.8087, 0.8666], ["Al", 0.6154, 0.4803, 0.7909], ["N", 0.4092, 0.111, 0.6797], ["Si", 0.3102, 0.9258, 0.694], ["N", 0.9367, 0.0841, 0.7649], ["N", 0.3124, 0.6572, 0.6231], ["N", 0.9549, 0.0202, 0.8304], ["N", 0.7223, 0.1543, 0.7485], ["Si", 0.1438, 0.351, 0.8788], ["Al", 0.8241, 0.0562, 0.6422], ["N", 0.5575, 0.9879, 0.9135], ["N", 0.7899, 0.1933, 0.8074], ["Si", 0.7092, 0.853, 0.6866], ["Si", 0.4855, 0.776, 0.7126], ["Al", 0.6103, 0.646, 0.8882], ["N", 0.2373, 0.1502, 0.802], ["O", 0.4047, 0.8745, 0.7176], ["N", 0.7372, 0.3551, 0.8502], ["O", 0.6493, 0.8512, 0.7803], ["N", 0.406, 0.0486, 0.7604], ["Al", 0.4707, 0.8128, 0.6435], ["O", 0.4423, 0.0945, 0.875], ["Si", 0.3938, 0.481, 0.741], ["Si", 0.1693, 0.3263, 0.6941], ["N", 0.6842, 0.8407, 0.9588], ["Al", 0.0547, 0.2897, 0.7574], ["N", 0.5274, 0.7771, 0.6775], ["N", 0.2002, 0.9441, 0.847], ["N", 0.2978, 0.8407, 0.6626], ["Si", 0.2643, 0.326, 0.7972], ["N", 0.8365, 0.1736, 0.9588], ["Al", 0.8199, 0.2728, 0.8771], ["Al", 0.3455, 0.0117, 0.6413], ["Al", 0.6655, 0.4058, 0.888], ["O", 0.3151, 0.9877, 0.9239], ["O", 0.1119, 0.3072, 0.8107], ["Al", 0.9752, 0.4122, 0.695], ["O", 0.9645, 0.5577, 0.7074], ["N", 0.2997, 0.1368, 0.622], ["N", 0.8137, 0.0346, 0.6808], ["Al", 0.0425, 0.6879, 0.9434], ["Si", 0.3724, 0.9736, 0.8499], ["N", 0.382, 0.8156, 0.8594], ["Al", 0.1592, 0.0984, 0.8421], ["Al", 0.9432, 0.1907, 0.8291], ["N", 0.1683, 0.3118, 0.6195], ["N", 0.346, 0.6694, 0.9625], ["O", 0.5013, 0.9842, 0.9663], ["O", 0.5088, 0.5014, 0.6201], ["Si", 0.6621, 0.171, 0.8337], ["N", 0.4839, 0.0755, 0.8229], ["O", 0.6945, 0.3626, 0.621], ["Si", 0.1641, 0.1651, 0.6358], ["Al", 0.5039, 0.6671, 0.9451], ["Al", 0.3352, 0.8352, 0.9439], ["O", 0.543, 0.4736, 0.8714], ["N", 0.5546, 0.5702, 0.7614], ["Al", 0.322, 0.6785, 0.8918], ["Al", 0.1827, 0.466, 0.6378], ["Al", 0.9208, 0.7343, 0.8922], ["O", 0.159, 0.8335, 0.6182], ["N", 0.3154, 0.1531, 0.9631], ["Al", 0.2664, 0.8829, 0.7476], ["N", 0.8648, 0.6869, 0.9645], ["O", 0.7813, 0.7614, 0.6723], ["Al", 0.0149, 0.7124, 0.7252], ["Al", 0.6365, 0.4838, 0.6391], ["O", 0.8064, 0.6548, 0.6217], ["N", 0.0248, 0.0276, 0.9608], ["N", 0.6736, 0.8491, 0.7229], ["Al", 0.5963, 0.9119, 0.8776], ["N", 0.8322, 0.5345, 0.7943], ["Si", 0.4716, 0.0882, 0.908], ["N", 0.9849, 0.0108, 0.6256], ["O", 0.5902, 0.2778, 0.7211], ["Al", 0.6198, 0.267, 0.6857], ["N", 0.0009, 0.503, 0.961], ["O", 0.5134, 0.2622, 0.9141], ["O", 0.4813, 0.9855, 0.6213], ["N", 0.2655, 0.529, 0.8637], ["N", 0.106, 0.7113, 0.7625], ["N", 0.0089, 0.503, 0.6245], ["Al", 0.5091, 0.6562, 0.7968], ["Al", 0.4128, 0.14, 0.7938], ["N", 0.2535, 0.3764, 0.7631], ["Al", 0.8708, 0.5302, 0.8337], ["N", 0.4301, 0.4435, 0.8129], ["Al", 0.0336, 0.2094, 0.9448], ["Al", 0.8058, 0.3413, 0.781], ["N", 0.2004, 0.2078, 0.6711], ["Al", 0.7059, 0.76, 0.7535], ["Si", 0.8418, 0.3489, 0.637], ["Si", 0.0686, 0.7945, 0.8317], ["Al", 0.8278, 0.8188, 0.6374], ["Al", 0.876, 0.849, 0.9471], ["Al", 0.3832, 0.4207, 0.8515], ["N", 0.0173, 0.2791, 0.7172], ["O", 0.6775, 0.6791, 0.8133], ["N", 0.4896, 0.6914, 0.907], ["N", 0.143, 0.4484, 0.6748], ["N", 0.5205, 0.5024, 0.9592], ["N", 0.1081, 0.3467, 0.9149], ["Al", 0.8286, 0.3444, 0.9442], ["N", 0.2224, 0.2573, 0.8651], ["Al", 0.167, 0.5103, 0.9414]]}, "structure_after_r2scan": {"lattice_angstrom": [[9.228, 5.328, 0.0], [-9.228, 5.328, 0.0], [0.0, 0.0, 46.826]], "sites_fractional": [["Si", 0.0014, 0.4995, 0.586], ["Si", 0.1618, 0.8323, 0.5836], ["Si", 0.9932, 0.0004, 0.5865], ["Si", 0.1646, 0.3256, 0.584], ["Si", 0.3277, 0.6611, 0.5859], ["Si", 0.3252, 0.1587, 0.586], ["Si", 0.497, 0.4988, 0.5858], ["Si", 0.6653, 0.8385, 0.5875], ["Si", 0.4947, 0.9954, 0.5856], ["Si", 0.6654, 0.3332, 0.5845], ["Si", 0.8258, 0.6613, 0.5849], ["Si", 0.8325, 0.172, 0.5852], ["C", 0.1638, 0.6654, 0.5716], ["C", 0.3311, 0.9974, 0.5714], ["C", 0.1618, 0.1598, 0.5709], ["C", 0.3312, 0.4976, 0.5719], ["C", 0.4965, 0.8302, 0.5729], ["C", 0.4964, 0.33, 0.573], ["C", 0.6634, 0.668, 0.5724], ["C", 0.8303, 0.0025, 0.5723], ["C", 0.6616, 0.165, 0.5723], ["C", 0.8329, 0.499, 0.5722], ["C", 0.9929, 0.8314, 0.5728], ["C", 0.0001, 0.3346, 0.5713], ["Si", 0.1661, 0.6658, 0.5314], ["Si", 0.3334, 0.9998, 0.5314], ["Si", 0.1653, 0.1648, 0.5312], ["Si", 0.3334, 0.5, 0.5316], ["Si", 0.4995, 0.8324, 0.532], ["Si", 0.4991, 0.3323, 0.5319], ["Si", 0.6659, 0.6675, 0.5319], ["Si", 0.8331, 0.0006, 0.5319], ["Si", 0.6653, 0.1661, 0.5316], ["Si", 0.8337, 0.5001, 0.5314], ["Si", 0.9982, 0.8333, 0.5317], ["Si", 0.0002, 0.3338, 0.5314], ["C", 0.1667, 0.5, 0.5181], ["C", 0.3333, 0.8333, 0.5181], ["C", 0.1667, 1.0, 0.5181], ["C", 0.3333, 0.3333, 0.5181], ["C", 0.5, 0.6667, 0.5181], ["C", 0.5, 0.1667, 0.5181], ["C", 0.6667, 0.5, 0.5181], ["C", 0.8333, 0.8333, 0.5181], ["C", 0.6667, 1.0, 0.5181], ["C", 0.8333, 0.3333, 0.5181], ["C", 0.0, 0.6667, 0.5181], ["C", 0.0, 0.1667, 0.5181], ["Si", 0.1667, 0.5, 0.4777], ["Si", 0.3333, 0.8333, 0.4777], ["Si", 0.1667, 1.0, 0.4777], ["Si", 0.3333, 0.3333, 0.4777], ["Si", 0.5, 0.6667, 0.4777], ["Si", 0.5, 0.1667, 0.4777], ["Si", 0.6667, 0.5, 0.4777], ["Si", 0.8333, 0.8333, 0.4777], ["Si", 0.6667, 1.0, 0.4777], ["Si", 0.8333, 0.3333, 0.4777], ["Si", 0.0, 0.6667, 0.4777], ["Si", 0.0, 0.1667, 0.4777], ["C", 0.1667, 0.6667, 0.4642], ["C", 0.3333, 0.0, 0.4642], ["C", 0.1667, 0.1667, 0.4642], ["C", 0.3333, 0.5, 0.4642], ["C", 0.5, 0.8333, 0.4642], ["C", 0.5, 0.3333, 0.4642], ["C", 0.6667, 0.6667, 0.4642], ["C", 0.8333, 0.0, 0.4642], ["C", 0.6667, 0.1667, 0.4642], ["C", 0.8333, 0.5, 0.4642], ["C", 0.0, 0.8333, 0.4642], ["C", 0.0, 0.3333, 0.4642], ["Si", 0.1667, 0.6667, 0.4239], ["Si", 0.3333, 0.0, 0.4239], ["Si", 0.1667, 0.1667, 0.4239], ["Si", 0.3333, 0.5, 0.4239], ["Si", 0.5, 0.8333, 0.4239], ["Si", 0.5, 0.3333, 0.4239], ["Si", 0.6667, 0.6667, 0.4239], ["Si", 0.8333, 0.0, 0.4239], ["Si", 0.6667, 0.1667, 0.4239], ["Si", 0.8333, 0.5, 0.4239], ["Si", 0.0, 0.8333, 0.4239], ["Si", 0.0, 0.3333, 0.4239], ["C", 1.0, 0.5, 0.4106], ["C", 0.1667, 0.8333, 0.4106], ["C", 0.0, 0.0, 0.4106], ["C", 0.1667, 0.3333, 0.4106], ["C", 0.3333, 0.6667, 0.4106], ["C", 0.3333, 0.1667, 0.4106], ["C", 0.5, 0.5, 0.4106], ["C", 0.6667, 0.8333, 0.4106], ["C", 0.5, 1.0, 0.4106], ["C", 0.6667, 0.3333, 0.4106], ["C", 0.8333, 0.6667, 0.4106], ["C", 0.8333, 0.1667, 0.4106], ["Si", 1.0, 0.5, 0.3702], ["Si", 0.1667, 0.8333, 0.3702], ["Si", 0.0, 0.0, 0.3702], ["Si", 0.1667, 0.3333, 0.3702], ["Si", 0.3333, 0.6667, 0.3702], ["Si", 0.3333, 0.1667, 0.3702], ["Si", 0.5, 0.5, 0.3702], ["Si", 0.6667, 0.8333, 0.3702], ["Si", 0.5, 1.0, 0.3702], ["Si", 0.6667, 0.3333, 0.3702], ["Si", 0.8333, 0.6667, 0.3702], ["Si", 0.8333, 0.1667, 0.3702], ["C", 0.1667, 0.6667, 0.3567], ["C", 0.3333, 0.0, 0.3567], ["C", 0.1667, 0.1667, 0.3567], ["C", 0.3333, 0.5, 0.3567], ["C", 0.5, 0.8333, 0.3567], ["C", 0.5, 0.3333, 0.3567], ["C", 0.6667, 0.6667, 0.3567], ["C", 0.8333, 0.0, 0.3567], ["C", 0.6667, 0.1667, 0.3567], ["C", 0.8333, 0.5, 0.3567], ["C", 0.0, 0.8333, 0.3567], ["C", 0.0, 0.3333, 0.3567], ["H", 0.1667, 0.6667, 0.3338], ["H", 0.3333, 0.0, 0.3338], ["H", 0.1667, 0.1667, 0.3338], ["H", 0.3333, 0.5, 0.3338], ["H", 0.5, 0.8333, 0.3338], ["H", 0.5, 0.3333, 0.3338], ["H", 0.6667, 0.6667, 0.3338], ["H", 0.8333, 0.0, 0.3338], ["H", 0.6667, 0.1667, 0.3338], ["H", 0.8333, 0.5, 0.3338], ["H", 0.0, 0.8333, 0.3338], ["H", 0.0, 0.3333, 0.3338], ["Si", 0.0017, 0.5006, 0.9988], ["Si", 0.171, 0.834, 0.0015], ["Si", 0.008, 0.0083, 0.9994], ["Si", 0.1695, 0.338, 0.0019], ["Si", 0.3386, 0.6669, 0.9992], ["Si", 0.3286, 0.1619, 0.9997], ["Si", 0.5041, 0.499, 0.9979], ["Si", 0.6728, 0.834, 0.9981], ["Si", 0.5004, 0.9985, 0.0018], ["Si", 0.6697, 0.3382, 0.9994], ["Si", 0.8425, 0.6705, 0.001], ["Si", 0.8357, 0.1685, 0.9981], ["C", 0.1697, 0.6655, 0.0131], ["C", 0.3358, 0.0007, 0.0144], ["C", 0.1689, 0.1705, 0.0141], ["C", 0.3393, 0.5017, 0.0131], ["C", 0.5054, 0.8331, 0.0134], ["C", 0.4994, 0.3317, 0.0123], ["C", 0.67, 0.6671, 0.0123], ["C", 0.8367, 0.0021, 0.0119], ["C", 0.6694, 0.169, 0.0123], ["C", 0.8371, 0.5014, 0.0137], ["C", 0.0056, 0.8397, 0.0139], ["C", 0.9995, 0.3338, 0.0134], ["Si", 0.167, 0.6659, 0.0535], ["Si", 0.3337, 0.0002, 0.0542], ["Si", 0.1668, 0.1669, 0.054], ["Si", 0.3351, 0.5005, 0.0535], ["Si", 0.5011, 0.8326, 0.0536], ["Si", 0.4994, 0.333, 0.0532], ["Si", 0.6665, 0.6667, 0.0532], ["Si", 0.8338, 0.0003, 0.0531], ["Si", 0.6677, 0.1675, 0.0533], ["Si", 0.8342, 0.5, 0.0537], ["Si", 0.0009, 0.8349, 0.0539], ["Si", 0.9989, 0.3332, 0.0536], ["C", 0.1667, 0.5, 0.0671], ["C", 0.3333, 0.8333, 0.0671], ["C", 0.1667, 1.0, 0.0671], ["C", 0.3333, 0.3333, 0.0671], ["C", 0.5, 0.6667, 0.0671], ["C", 0.5, 0.1667, 0.0671], ["C", 0.6667, 0.5, 0.0671], ["C", 0.8333, 0.8333, 0.0671], ["C", 0.6667, 1.0, 0.0671], ["C", 0.8333, 0.3333, 0.0671], ["C", 0.0, 0.6667, 0.0671], ["C", 0.0, 0.1667, 0.0671], ["Si", 0.1667, 0.5, 0.1075], ["Si", 0.3333, 0.8333, 0.1075], ["Si", 0.1667, 1.0, 0.1075], ["Si", 0.3333, 0.3333, 0.1075], ["Si", 0.5, 0.6667, 0.1075], ["Si", 0.5, 0.1667, 0.1075], ["Si", 0.6667, 0.5, 0.1075], ["Si", 0.8333, 0.8333, 0.1075], ["Si", 0.6667, 1.0, 0.1075], ["Si", 0.8333, 0.3333, 0.1075], ["Si", 0.0, 0.6667, 0.1075], ["Si", 0.0, 0.1667, 0.1075], ["C", 0.1667, 0.6667, 0.121], ["C", 0.3333, 0.0, 0.121], ["C", 0.1667, 0.1667, 0.121], ["C", 0.3333, 0.5, 0.121], ["C", 0.5, 0.8333, 0.121], ["C", 0.5, 0.3333, 0.121], ["C", 0.6667, 0.6667, 0.121], ["C", 0.8333, 0.0, 0.121], ["C", 0.6667, 0.1667, 0.121], ["C", 0.8333, 0.5, 0.121], ["C", 0.0, 0.8333, 0.121], ["C", 0.0, 0.3333, 0.121], ["Si", 0.1667, 0.6667, 0.1613], ["Si", 0.3333, 0.0, 0.1613], ["Si", 0.1667, 0.1667, 0.1613], ["Si", 0.3333, 0.5, 0.1613], ["Si", 0.5, 0.8333, 0.1613], ["Si", 0.5, 0.3333, 0.1613], ["Si", 0.6667, 0.6667, 0.1613], ["Si", 0.8333, 0.0, 0.1613], ["Si", 0.6667, 0.1667, 0.1613], ["Si", 0.8333, 0.5, 0.1613], ["Si", 0.0, 0.8333, 0.1613], ["Si", 0.0, 0.3333, 0.1613], ["C", 1.0, 0.5, 0.1746], ["C", 0.1667, 0.8333, 0.1746], ["C", 0.0, 0.0, 0.1746], ["C", 0.1667, 0.3333, 0.1746], ["C", 0.3333, 0.6667, 0.1746], ["C", 0.3333, 0.1667, 0.1746], ["C", 0.5, 0.5, 0.1746], ["C", 0.6667, 0.8333, 0.1746], ["C", 0.5, 1.0, 0.1746], ["C", 0.6667, 0.3333, 0.1746], ["C", 0.8333, 0.6667, 0.1746], ["C", 0.8333, 0.1667, 0.1746], ["Si", 1.0, 0.5, 0.2151], ["Si", 0.1667, 0.8333, 0.2151], ["Si", 0.0, 0.0, 0.2151], ["Si", 0.1667, 0.3333, 0.2151], ["Si", 0.3333, 0.6667, 0.2151], ["Si", 0.3333, 0.1667, 0.2151], ["Si", 0.5, 0.5, 0.2151], ["Si", 0.6667, 0.8333, 0.2151], ["Si", 0.5, 1.0, 0.2151], ["Si", 0.6667, 0.3333, 0.2151], ["Si", 0.8333, 0.6667, 0.2151], ["Si", 0.8333, 0.1667, 0.2151], ["C", 0.1667, 0.6667, 0.2286], ["C", 0.3333, 0.0, 0.2286], ["C", 0.1667, 0.1667, 0.2286], ["C", 0.3333, 0.5, 0.2286], ["C", 0.5, 0.8333, 0.2286], ["C", 0.5, 0.3333, 0.2286], ["C", 0.6667, 0.6667, 0.2286], ["C", 0.8333, 0.0, 0.2286], ["C", 0.6667, 0.1667, 0.2286], ["C", 0.8333, 0.5, 0.2286], ["C", 0.0, 0.8333, 0.2286], ["C", 0.0, 0.3333, 0.2286], ["H", 0.1667, 0.6667, 0.2514], ["H", 0.3333, 0.0, 0.2514], ["H", 0.1667, 0.1667, 0.2514], ["H", 0.3333, 0.5, 0.2514], ["H", 0.5, 0.8333, 0.2514], ["H", 0.5, 0.3333, 0.2514], ["H", 0.6667, 0.6667, 0.2514], ["H", 0.8333, 0.0, 0.2514], ["H", 0.6667, 0.1667, 0.2514], ["H", 0.8333, 0.5, 0.2514], ["H", 0.0, 0.8333, 0.2514], ["H", 0.0, 0.3333, 0.2514], ["Al", 0.7075, 0.5367, 0.9467], ["N", 0.9956, 0.817, 0.8016], ["O", 0.1591, 0.3462, 0.9671], ["N", 0.3403, 0.3556, 0.7098], ["Si", 0.9446, 0.6796, 0.7785], ["Al", 0.1653, 0.6919, 0.6383], ["N", 0.0179, 0.849, 0.9211], ["N", 0.0913, 0.6227, 0.8276], ["Al", 0.1398, 0.5731, 0.7873], ["N", 0.7979, 0.3495, 0.9072], ["Al", 0.0261, 0.0054, 0.7924], ["O", 0.9805, 0.2776, 0.8624], ["Al", 0.4765, 0.2955, 0.9491], ["N", 0.3251, 0.6345, 0.8038], ["O", 0.5418, 0.3662, 0.6697], ["N", 0.9051, 0.6923, 0.8534], ["Si", 0.5694, 0.1663, 0.7503], ["N", 0.164, 0.8689, 0.7149], ["O", 0.9982, 0.3989, 0.773], ["N", 0.1784, 0.8393, 0.965], ["Al", 0.8086, 0.797, 0.8351], ["Si", 0.1774, 0.9829, 0.9456], ["Al", 0.7487, 0.0292, 0.7783], ["Al", 0.6545, 0.9968, 0.9468], ["Si", 0.3679, 0.2501, 0.6852], ["O", 0.3756, 0.6068, 0.7294], ["Si", 0.2657, 0.6378, 0.8374], ["N", 0.1918, 0.6695, 0.9191], ["N", 0.7375, 0.5904, 0.9082], ["N", 0.7982, 0.3195, 0.6718], ["N", 0.671, 0.353, 0.9623], ["O", 0.8679, 0.7127, 0.7496], ["N", 0.8293, 0.1942, 0.6214], ["N", 0.5956, 0.2805, 0.78], ["N", 0.6773, 0.8591, 0.6247], ["Al", 0.833, 0.0833, 0.7218], ["N", 0.6959, 0.0698, 0.8624], ["O", 0.6908, 0.7896, 0.8658], ["Al", 0.6138, 0.4628, 0.7913], ["N", 0.4036, 0.0988, 0.68], ["Si", 0.3065, 0.9131, 0.6941], ["N", 0.9333, 0.0672, 0.765], ["N", 0.3092, 0.6495, 0.6231], ["N", 0.9511, 0.0015, 0.8306], ["N", 0.7192, 0.1361, 0.7489], ["Si", 0.1399, 0.3345, 0.8789], ["Al", 0.8196, 0.0485, 0.6426], ["N", 0.5413, 0.9687, 0.9146], ["N", 0.7856, 0.1727, 0.8081], ["Si", 0.7023, 0.8376, 0.6867], ["Si", 0.4791, 0.7576, 0.7128], ["Al", 0.6057, 0.629, 0.8876], ["N", 0.2332, 0.1308, 0.8022], ["O", 0.3989, 0.8575, 0.7175], ["N", 0.7329, 0.3357, 0.8506], ["O", 0.6482, 0.8325, 0.7808], ["N", 0.4026, 0.0301, 0.7606], ["Al", 0.4659, 0.8033, 0.6439], ["O", 0.4349, 0.0798, 0.8749], ["Si", 0.3893, 0.464, 0.7414], ["Si", 0.1657, 0.3131, 0.6945], ["N", 0.6821, 0.836, 0.9589], ["Al", 0.0509, 0.2725, 0.7579], ["N", 0.521, 0.7631, 0.6776], ["N", 0.1953, 0.9256, 0.8473], ["N", 0.2956, 0.8305, 0.6626], ["Si", 0.2597, 0.306, 0.7973], ["N", 0.8336, 0.1678, 0.9592], ["Al", 0.8148, 0.2542, 0.8775], ["Al", 0.3388, 0.0005, 0.6412], ["Al", 0.6634, 0.391, 0.8878], ["O", 0.3075, 0.9803, 0.9235], ["O", 0.1074, 0.2872, 0.8108], ["Al", 0.9715, 0.3983, 0.6956], ["O", 0.9588, 0.5417, 0.7084], ["N", 0.296, 0.1288, 0.6221], ["N", 0.8086, 0.0196, 0.6811], ["Al", 0.0405, 0.6816, 0.9433], ["Si", 0.3677, 0.9564, 0.85], ["N", 0.3763, 0.7981, 0.8596], ["Al", 0.1552, 0.0805, 0.8422], ["Al", 0.9405, 0.1717, 0.8292], ["N", 0.1675, 0.3065, 0.6197], ["N", 0.3457, 0.6646, 0.9622], ["O", 0.4995, 0.9813, 0.9667], ["O", 0.5091, 0.4972, 0.6204], ["Si", 0.6574, 0.1501, 0.8343], ["N", 0.4799, 0.0566, 0.8231], ["O", 0.6941, 0.359, 0.6213], ["Si", 0.1612, 0.1581, 0.6357], ["Al", 0.5033, 0.662, 0.9448], ["Al", 0.337, 0.831, 0.9427], ["O", 0.5376, 0.4556, 0.8716], ["N", 0.5495, 0.5512, 0.7616], ["Al", 0.3149, 0.6622, 0.8917], ["Al", 0.1807, 0.4589, 0.6385], ["Al", 0.9161, 0.7237, 0.8922], ["O", 0.1595, 0.8294, 0.6186], ["N", 0.3129, 0.1473, 0.9631], ["Al", 0.2641, 0.8649, 0.7475], ["N", 0.8612, 0.6809, 0.9645], ["O", 0.7727, 0.7451, 0.6717], ["Al", 0.0113, 0.6976, 0.7258], ["Al", 0.6354, 0.4792, 0.6398], ["O", 0.8056, 0.6505, 0.6214], ["N", 0.0229, 0.022, 0.9608], ["N", 0.666, 0.8277, 0.7229], ["Al", 0.5863, 0.8886, 0.8784], ["N", 0.8291, 0.515, 0.7947], ["Si", 0.4646, 0.0772, 0.9077], ["N", 0.982, 0.0051, 0.6255], ["O", 0.5872, 0.2601, 0.7215], ["Al", 0.6157, 0.2551, 0.686], ["N", 0.9985, 0.4977, 0.9611], ["O", 0.5101, 0.251, 0.9141], ["O", 0.4777, 0.9791, 0.6213], ["N", 0.2607, 0.5119, 0.8639], ["N", 0.103, 0.6957, 0.7629], ["N", 0.0076, 0.4969, 0.6248], ["Al", 0.5021, 0.6328, 0.7972], ["Al", 0.4097, 0.1217, 0.794], ["N", 0.2494, 0.3587, 0.7633], ["Al", 0.8676, 0.5106, 0.834], ["N", 0.4246, 0.4238, 0.813], ["Al", 0.0309, 0.2023, 0.9451], ["Al", 0.8018, 0.3219, 0.7817], ["N", 0.1966, 0.1965, 0.6711], ["Al", 0.7001, 0.7404, 0.7537], ["Si", 0.8401, 0.3422, 0.6374], ["Si", 0.0641, 0.7762, 0.832], ["Al", 0.8246, 0.8128, 0.6375], ["Al", 0.8734, 0.8433, 0.9472], ["Al", 0.3784, 0.4006, 0.8515], ["N", 0.0141, 0.2644, 0.7174], ["O", 0.6731, 0.6548, 0.8131], ["N", 0.4897, 0.6842, 0.9062], ["N", 0.1398, 0.436, 0.6753], ["N", 0.5187, 0.4974, 0.9592], ["N", 0.1078, 0.336, 0.9151], ["Al", 0.826, 0.3372, 0.9444], ["N", 0.2175, 0.2391, 0.8657], ["Al", 0.1641, 0.5025, 0.9416]]}, "definitions": "The barrier for holes is the channel's valence edge less the insulator's, and that for electrons is the insulator's conduction edge less the channel's. By our own rule, the glass's valence edge passes over one filled level for every 20 anions, which in oxides usually puts it 0.2 to 0.7 eV under the highest, and with nitrogen can put it further. Its conduction edge passes over up to as many empty levels that are spread over fewer than ten atoms.", "run_times": ["r²SCAN and HSE06 on the channel's crystal (8 atoms): 8 s on 16 vCPUs (Intel Xeon).", "melt, quench and vibrations of the glass with PET-MAD, 6 runs (133 atoms): 2,437 to 2,670 s each on 4 vCPUs (AMD EPYC).", "r²SCAN relaxation of the glass in the DFT code, 6 runs (133 atoms): 77 to 305 s each on 16 vCPUs (AMD EPYC, Intel Xeon).", "levels of the glass in the DFT code, once with HSE06 and twice with dielectric-dependent PBE0, 6 runs (133 atoms): 147 to 272 s each on 16 vCPUs (AMD EPYC, Intel Xeon).", "melt and quench of the insulator on the channel with PET-MAD, 10 runs (310 atoms): 825 to 1,618 s each on 16 vCPUs (AMD EPYC, Intel Xeon).", "r²SCAN relaxation of the stack in the DFT code, 10 runs (406 atoms): 157 to 269 s each on 16 vCPUs (AMD EPYC, Intel Xeon)."]}